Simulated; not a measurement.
{"formula": "SrMnPuO6", "space_group": "P-31c", "property": "effective masses", "method": {"name": "r²SCAN without spin–orbit coupling or phonons, as the bare bands' conductivity masses, averaged over each edge's carriers at 300 K", "program": "The DFT code and BoltzTraP2 26.3.1"}, "notes": ["A carrier's mass is the harmonic mean over directions.", "The distance to the next band is the least at one k-point, among the states within 0.1 eV of the edge.", "The masses are averaged over magnetic domains.", "A density-of-states mass is that of one band with both spins which would hold as many carriers.", "The moments are held in their order, which a real crystal may have lost at 300 K. Another order, even of nearly the same energy, can halve or double a heavy mass.", "Values are capped at 50 mₑ. A heavier mass is only rough, and the interpolation's noise can make it far too light.", "In reality an actinide's 5f bands are much changed by spin–orbit coupling and by correlation, which are left out, so the figures for any edge that is made of them are only a rough guide.", "Coordinates of k are in the reciprocal axes of the conventional cell.", "The remaining notes are on the crystal's structure and ground state.", "A partly filled 5f shell has several states in r²SCAN, and a calculation can end in one that is up to 0.1 eV per atom above the lowest, with another gap and another ranking of the magnetic orders.", "r²SCAN puts the filled 5f levels of plutonium too high and the empty ones too low, so the real gap may be much wider than r²SCAN's, as it was by 1.5 to 2 eV in our tests of three dioxides.", "r²SCAN can choose the wrong magnetic order, or give one to a crystal that really has none."], "caution": "Some of these results are doubtful; see the notes after them.", "values": {"electron_mass_mₑ": 23, "electron_masses_by_direction_mₑ": {"in the ab plane": 19, "along c": 35}, "electron_density_of_states_mass_mₑ": 14, "effective_density_of_conduction_states_at_300_K_per_cm3": 1.4e+21, "conduction_bottom_at": "M", "distance_to_the_next_conduction_band_of_its_spin_eV": 0.0, "distance_to_the_conduction_bottom_of_the_other_spin_eV": 0.6, "hole_mass_mₑ": 16, "hole_masses_by_direction_mₑ": {"in the ab plane": 11, "along c": "over 50"}, "hole_density_of_states_mass_mₑ": 14, "effective_density_of_valence_states_at_300_K_per_cm3": 1.3e+21, "valence_top_at": "near k = (0.31, 0.31, 0.22)", "distance_to_the_next_valence_band_of_its_spin_eV": 0.0, "distance_to_the_valence_top_of_the_other_spin_eV": 0.92}, "structure": {"cell": {"a": 5.268, "c": 10.683}, "sites": [["Sr", "2b", 0, 0, 0], ["Mn", "2c", "1/3", "2/3", 0.25], ["Pu", "2d", "2/3", "1/3", 0.25], ["O", "12i", 0.0222, 0.382, 0.1498]], "relaxed_in": "r²SCAN", "starting_structure": "a calculated one from the Alexandria database"}, "ground_state": {"method": "r²SCAN", "program": "dft", "energy_above_hull_meV_per_atom": 62, "magnetic_order": "ferromagnetic", "kind_of_order_is_decided_in_this_method": false}, "notes_on_the_results": {"notes": ["Holes, whose edge lies at a point near k = (0.31, 0.31, 0.22): 10.7 mₑ in the ab plane and 210 along c, with a harmonic mean of 15.6. Their density-of-states mass, that of one band with both spins which would hold as many carriers as all their valleys do, is 14.2 mₑ. Two bands of one spin meet at the edge, to within 5 meV. The other spin's edge lies about 0.92 eV lower.", "HSE06 puts the valence top near k = (0.6, −0.3, 0.5), so the holes' masses may differ from these.", "The gap of these bands, 0.89 eV, is well under HSE06's, 2.61, so their edges may be other states than the real ones, or have other shapes.", "The remaining notes are on the crystal's structure and ground state.", "The ground state's moments on plutonium are the spins alone, without the orbital moments that spin–orbit coupling brings. The real moments on plutonium, and their order, may be quite different, or they may vanish.", "The magnetic order is undecided, since the lowest states are too close to rank with confidence.", "A distortion to a lower symmetry strains the crystal by up to 0.5% and shifts atoms by up to 0.05 Å, which is averaged out in the structure that is given."], "on_the_method": {"known_error": "We have no test on magnets or on bands as narrow as its electrons' and holes', whose masses depend strongly on the functional, and whose real carriers often hop as small polarons."}}, "run_times": {"this_property": ["r²SCAN single point with band energies, 6 runs (18 atoms, 144 k-points, spin-polarised): from 43 s (bands at 1 k-point) to 1.8 min (bands at 298 k-points) on 16 vCPUs, summing to 6.8 min.", "BoltzTraP2, band interpolation and Boltzmann transport (18 atoms, 7 bands, 336 irreducible k-points): 7 s on 4 vCPUs (AMD EPYC).", "Together these used 1.8 vCPU-hours."]}}